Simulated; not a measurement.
{"formula": "MgBeS2", "space_group": "I-42d", "property": "surface energy and band edges", "of": {"face": "(1 1 0)", "termination": "S, with MgBe at 0.18 Å beneath it as cut"}, "method": {"name": "r²SCAN on a slab, with HSE06 for the band edges that are marked so", "program": "dft", "known_error": "In our tests on ten faces, ionisation energies were on average 0.4 eV off in HSE06 and 0.8 in r²SCAN, and up to 1.1 and 1.7 too low (MgO), and seven faces' affinities 0.3 and 0.4 eV off on average, and up to 0.9 and 1.2; the surface energy is untested."}, "notes": ["The cut breaks 5.2 Be–S (2.13 Å) and 5.2 Mg–S (2.44 Å) bonds per nm², for the two new faces together.", "The slab is bare and stoichiometric. A learned potential (PET-OMat) chose its cut and starting positions, from which r²SCAN relaxed it, with its middle held. A reconstruction may have been missed.", "The remaining notes are on the crystal's structure and ground state.", "The gap in r²SCAN is typically 20 to 30% too narrow, by our tests."], "structure": {"cell": {"a": 5.361, "c": 10.105}, "sites": [["Mg", "4a", 0, 0, 0], ["Be", "4b", 0, 0, 0.5], ["S", "8d", 0.2986, 0.25, 0.125]], "relaxed_in": "r²SCAN", "starting_structure": "a calculated one from the Alexandria database", "slab": {"atoms": 40, "thickness_A": 19.0, "surface_cell": {"a": 6.32, "b": 6.32, "gamma": 106.2}}}, "values": {"surface_energy_J_per_m2": 0.64, "ionisation_energy_eV": 6.54, "electron_affinity_eV": 2.89, "ionisation_energy_hse06_eV": 6.92, "electron_affinity_hse06_eV": 2.75, "gap_at_face_eV": 3.66, "tensile_surface_stress_averaged_over_directions_N_per_m": 0.3, "outer_atoms_move_out_from_slab_middle_A": {"S": 0.04}}, "ground_state": {"method": "r²SCAN", "program": "dft", "energy_above_hull_meV_per_atom": 63, "magnetic_order": "none"}, "run_times": {"this_property": ["The learned potential PET-OMat, first guess at the structure, which DFT may not use (8 atoms): 8 s on 4 vCPUs (AMD EPYC).", "The learned potential PET-OMat, screening and relaxations of candidate slabs, 3 runs (at most 128 atoms): from 35 s (1 face) to 7.0 min (13 faces) on 16 vCPUs (AMD EPYC), summing to 8.5 min.", "r²SCAN relaxation in a fixed cell, 6 runs (cell with vacuum): from 9 s (24 atoms, 9 k-points, 4 steps) to 34 s (72 atoms, 6 k-points, 5 steps) on 16 vCPUs (AMD EPYC), summing to 2.2 min.", "r²SCAN single point, 6 runs: from 9 s (8 atoms, 112 k-points) to 33 s (48 atoms, 3 k-points, cell with vacuum) on 4 vCPUs (AMD EPYC), summing to 1.8 min.", "r²SCAN single point, 6 runs (cell with vacuum): from 15 s (48 atoms, 6 k-points) to 31 s (72 atoms, 8 k-points) on 16 vCPUs (AMD EPYC), summing to 2.2 min.", "r²SCAN single point with band energies, 3 runs (cell with vacuum): from 38 s (40 atoms, 16 k-points, bands at 20 k-points) to 92 s (80 atoms, 8 k-points, bands at 18 k-points) on 16 vCPUs (AMD EPYC), summing to 3.6 min.", "r²SCAN single point with band energies, 2 runs (8 atoms, bands at 1 k-point): 5 s (32 k-points) and 6 s (75 k-points) on 4 vCPUs (AMD EPYC).", "HSE06 single point (8 atoms, 32 k-points): 7 s on 16 vCPUs (AMD EPYC).", "HSE06 single point, 3 runs (cell with vacuum): from 20 s (24 atoms, 4 k-points) to 79 s (48 atoms, 6 k-points) on 16 vCPUs (AMD EPYC), summing to 2.7 min.", "Together these used 5.3 vCPU-hours.", "These runs were for 3 cuts of its faces together."]}}